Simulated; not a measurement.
{"formula": "In2SiF6", "space_group": "P6_3mc", "property": "refractive index and optical absorption", "method": {"name": "r²SCAN by independent particles, moved to HSE06's gap, without excitons, local fields, phonons or spin–orbit coupling", "program": "dft", "known_error": "In our tests on 54 crystals with direct gaps over 1.2 eV, it missed the refractive index measured below the gap by 3% on average, while Abbe numbers were about a quarter too high, and absorption near the edge was often only half the measured."}, "notes": ["The onsets rest on HSE06's gap, which is too narrow in such halides, and leave out excitons, which lower a real edge and so take back part of that error. In our tests on five, that gap lay from 1.5 eV under the measured edge of absorption to 0.3 above it.", "The remaining notes are on the crystal's structure and ground state.", "The gap of a halide in r²SCAN is typically 25 to 35% too narrow, by our tests."], "caution": "The crystal's structure or ground state is in some doubt; see the notes after the results.", "structure": {"cell": {"a": 5.815, "c": 9.803}, "sites": [["In", "2a", 0, 0, 0], ["In", "2b", "1/3", "2/3", 0.216], ["Si", "2b", "1/3", "2/3", 0.8197], ["F", "6c", 0.1946, 0.8054, 0.7213], ["F", "6c", 0.4715, 0.5285, 0.9197]], "relaxed_in": "r²SCAN", "starting_structure": "a calculated one from the Open Quantum Materials Database"}, "values": {"refractive_index_at_long_wavelengths": 1.75, "electronic_permittivity": 3.07, "refractive_index_at_589_nm": 1.8, "refractive_index_at_589_nm_by_polarisation": {"across c": 1.81, "along c": 1.8}, "birefringence_at_long_wavelengths": 0.013, "birefringence_at_589_nm": 0.014, "abbe_number": 20, "onset_of_direct_absorption_at_1_per_μm_eV": 4.66, "onset_above_band_gap_eV": 0.0, "onset_of_direct_absorption_at_10_per_μm_eV": 4.73, "direct_absorption_at_589_nm_per_μm": 0, "efficiency_of_an_ideal_solar_cell_0.5_μm_thick_by_direct_absorption_percent": 0.0}, "ground_state": {"method": "r²SCAN", "program": "dft", "energy_above_hull_meV_per_atom": 22, "magnetic_order": "none"}, "notes_on_the_results": {"notes": ["Every transition is moved up by 0.65 eV, which makes the least direct gap 4.66 eV, as in HSE06. That is also its band gap.", "The transition across r²SCAN's least direct gap, at M, is allowed: its Kane energy 2|p|²/m is 1.28 eV, as a mean over polarisations (1.9 across c and 0.00 along c).", "Some polarisation reaches 1 per μm at 4.66 eV, and at 4.74 eV all of them do, a spread of 0.08 eV. By axis, it is first reached at 4.66 eV across c and 4.74 eV along c.", "Up to 12 eV, the mean ε₂, smoothed by 0.1 eV, has peaks of 5.2 at 6.0 eV, 2.4 at 7.2 eV, 2.6 at 7.9 eV and 0.89 at 10.6 eV.", "The remaining notes are on the crystal's structure and ground state.", "The crystal lies 22 meV per atom above another structure of this formula, one built by analogy with a form of In₂TiF₆, in space group Fmmm."]}, "run_times": {"this_property": ["HSE06 single point with band energies (18 atoms, 32 k-points, bands at 2 k-points): 33 s on 16 vCPUs (Intel Xeon).", "r²SCAN single point with independent-particle optics (18 atoms, 75 k-points, 132 bands, k·p interpolation between the k-points): 51 s on 4 vCPUs (Intel Xeon).", "r²SCAN single point with independent-particle optics (18 atoms, 75 k-points, 1 k-point for the optics, 34 empty bands): 22 s on 4 vCPUs (Intel Xeon).", "Together these used 14 vCPU-minutes."]}}